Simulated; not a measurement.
{"material": "amorphous SiO₂/largely crystalline HfO₂ with an oxide layer of 50% Lu and 50% Pm", "family": "dipole layers between amorphous silica and largely crystalline hafnia", "design": {"dopant": "Lu", "codopant": "Pm", "share": 50}, "added_cations_1e14_per_cm2": {"Lu": 3.63, "Pm": 3.63}, "method": "Learned potentials made this structure. NEP89 quenched the two films, and PET-MAD relaxed them, and then, with every mass set to 25 u, melted the middle of the stack at 5000 K, held it at 3200 K for 4.5 ps, cooled it to 1400 K in 9 ps and then to 100 K, and relaxed it. r²SCAN in our DFT code at 500 eV (PAW, Γ point, dipole correction) then relaxed it for up to 12 steps, towards 0.12 eV/Å. Atoms tagged 0 stayed where the potentials put them, and those tagged 2 moved as one body. The undoped stacks' and crystalline oxides' values were calculated beforehand in our DFT code, with the same PAW files. A threshold shift is the vacuum step of a blank, which is the same stack with a layer of HfO₂, less this stack's. The learned potential is poor for open 4f shells, so it melted La in place of Pm, and only the DFT relaxation tells the two apart. There Pm is trivalent, with its 4f electrons held in the core, so their levels are left out of the gap.", "check_against_measurements": "This method missed its check: for six elements, differences between mean shifts were 0.32 V off, where 0.25 was allowed and predicting no change gives 0.44. That supports a large change's direction, and not its size. The other quantities are unchecked. No measured shift was compared for Lu. No measured shift was compared for Pm.", "limits": "There is no silicon channel, gate metal or fixed charge, and the layer was put at the interface by hand. The potentials have no explicit long-range electrostatics. PET-MAD's energies favour large dipoles more than r²SCAN's do, so it probably exaggerates differences between layers. The slab's free faces can set its gap. The melt's height is fixed by an assumed volume for each oxide, which the added thickness mostly repeats.", "note": "This is one small glass. Its step scatters from glass to glass by 0.6 to 1.2 V, depending on the layer, so only the mean of many is a prediction. A state's shares are as our DFT code divides it among the atoms, and another division would give other shares.", "caution": "Some of these results are doubtful; see the notes after them.", "zero_of_the_shifts": "The blank only adds HfO₂ to HfO₂, which should shift nothing, yet its vacuum step lies 0.26 ± 0.05 V from that of the stack with no layer, for an unknown cause. So the zero of these shifts is unsure by about that much, and those from the blank were mostly more negative than the measured ones.", "threshold_shift_of_all_cells_V": {"mean": -0.48, "standard_error": 0.073, "cells": 127, "mean_from_the_stack_with_no_layer": -0.215}, "r2SCAN": {"vacuum_step_hafnia_less_silica_eV": -0.608, "slab_gap_eV": 4.331, "highest_filled_state_shares": {"Si": 0.0, "O": 0.95, "Hf": 0.05, "Lu": 0.0, "Pm": 0.0}, "lowest_empty_state_shares": {"Si": 0.28, "O": 0.64, "Hf": 0.02, "Lu": 0.02, "Pm": 0.04}, "threshold_shift_V": -1.793, "largest_force_left_eV_per_angstrom": 0.052, "dopants": {"Lu": {"effective_coordination_number": 5.54, "oxygen_bond_angstrom": 2.236, "share_of_its_oxygens_on_Si": 0.59, "share_of_its_oxygens_on_Hf": 0.59}, "Pm": {"effective_coordination_number": 5.28, "oxygen_bond_angstrom": 2.351, "share_of_its_oxygens_on_Si": 0.52, "share_of_its_oxygens_on_Hf": 0.65}}, "Si_O_Si_bridges": 37, "oxygens_on_one_Si": 21, "O_O_bonds": 0}, "structure_from_the_learned_potentials": {"cell_angstrom": [10.5, 10.5, 29.0], "elements": "Si O O O O O Si Si Si O O Si O O O O Si O Si O O Si Si O O O Si O O Si O O Si Si O Si O Si O O Si Si Si O O O O O Si O O O O O O O O O Si O O O Si O Si O Si O O O Si O Hf Hf Hf O O O O O O O O O O O O Hf Hf Hf O O Hf Hf Hf O Hf Hf O Hf Hf O O O O O Hf O O O Hf Hf O Hf O O O Hf O Hf O O O O O O O O Hf O O O O O O Hf Hf Hf O Hf O O O O O O O O O O O Lu Pm Pm Lu O Lu Pm O O O Lu Pm O", "tags": "11100010111010010101100000010100011110001100100101010010101101101001010122221122211221111112112221212121112211112111221221111222221221212221112211111111111111111111", "positions_angstrom": [[8.321, 6.064, 11.193], [8.943, 5.44, 9.818], [4.792, 1.103, 10.266], [1.648, 9.165, 5.533], [3.771, 7.743, 5.155], [7.476, 1.032, 5.796], [3.732, 1.93, 15.868], [8.667, 5.42, 8.21], [6.588, 8.162, 14.358], [3.673, 1.343, 17.477], [6.161, 3.112, 11.269], [5.131, 8.196, 5.942], [8.893, 2.922, 11.266], [7.151, 5.95, 8.09], [3.136, 3.356, 7.099], [7.869, 7.639, 11.103], [9.757, 3.975, 6.187], [6.671, 5.116, 16.417], [4.71, 3.02, 7.071], [2.116, 5.409, 11.65], [1.802, 4.44, 9.211], [0.182, 9.459, 6.149], [2.316, 7.725, 5.852], [6.136, 0.165, 7.819], [9.752, 8.157, 5.812], [8.655, 4.036, 7.376], [6.038, 0.501, 6.259], [9.092, 10.198, 12.116], [9.465, 2.635, 5.382], [2.835, 5.242, 10.235], [4.958, 1.707, 6.133], [1.26, 6.576, 5.432], [10.224, 6.617, 5.997], [7.581, 2.053, 11.29], [3.905, 3.98, 10.488], [4.897, 2.754, 10.197], [10.108, 6.752, 15.912], [5.891, 5.716, 7.101], [1.317, 1.88, 8.4], [0.708, 3.971, 6.904], [6.058, 0.298, 9.469], [6.27, 4.293, 12.681], [0.189, 0.71, 8.559], [9.818, 6.382, 7.568], [0.093, 0.441, 10.115], [0.458, 9.828, 7.725], [9.933, 0.17, 5.434], [6.662, 9.107, 12.906], [9.016, 1.282, 6.15], [3.248, 6.779, 9.755], [6.062, 6.858, 5.927], [6.996, 5.353, 11.71], [9.345, 1.273, 7.77], [4.539, 5.926, 7.992], [1.0, 9.441, 12.239], [2.402, 7.455, 7.462], [4.816, 4.587, 13.165], [9.585, 5.311, 5.259], [0.094, 0.188, 11.714], [7.341, 1.187, 9.94], [4.741, 8.423, 7.513], [1.162, 7.421, 13.951], [1.105, 7.444, 15.59], [5.104, 2.772, 8.615], [6.36, 8.34, 11.441], [5.697, 9.625, 5.436], [1.774, 3.389, 7.969], [9.507, 5.953, 12.314], [5.662, 4.224, 6.501], [0.923, 4.698, 17.566], [3.788, 7.325, 8.269], [6.117, 9.349, 10.177], [4.31, 4.47, 23.405], [7.81, 9.723, 23.423], [6.06, 1.806, 22.308], [7.81, 0.691, 22.03], [4.33, 7.335, 18.099], [7.343, 2.425, 17.819], [6.061, 8.428, 23.792], [4.311, 3.217, 21.82], [7.814, 8.472, 21.838], [8.078, 1.334, 15.521], [2.353, 6.567, 16.12], [6.058, 5.618, 23.837], [6.056, 0.372, 23.844], [9.409, 4.578, 19.352], [6.195, 1.955, 20.214], [0.918, 8.45, 19.725], [4.371, 8.461, 19.742], [9.648, 5.846, 17.774], [6.422, 4.577, 19.39], [4.31, 0.69, 22.023], [7.719, 8.424, 19.556], [0.65, 3.474, 19.637], [4.309, 9.724, 23.42], [0.809, 0.691, 22.024], [0.81, 4.472, 23.41], [7.153, 3.239, 15.978], [4.312, 8.47, 21.836], [7.956, 0.133, 13.931], [7.808, 4.47, 23.408], [4.227, 4.831, 17.807], [2.56, 0.374, 23.841], [0.476, 1.274, 15.7], [0.442, 10.011, 18.549], [5.907, 9.622, 19.25], [2.561, 7.06, 22.317], [9.556, 3.178, 23.783], [0.733, 2.247, 18.034], [7.336, 3.952, 13.882], [5.943, 5.946, 18.059], [2.032, 0.769, 18.551], [9.563, 8.43, 23.793], [0.681, 3.251, 16.069], [3.348, 0.706, 14.9], [6.863, 9.474, 15.307], [7.81, 5.946, 22.025], [9.559, 1.809, 22.312], [6.075, 7.223, 20.146], [9.561, 7.061, 22.318], [2.562, 5.619, 23.838], [9.558, 2.121, 20.22], [5.328, 2.322, 15.805], [9.545, 7.736, 20.193], [8.239, 9.716, 18.071], [2.561, 3.179, 23.776], [0.805, 3.218, 21.826], [9.561, 0.374, 23.845], [2.56, 1.807, 22.306], [7.809, 3.218, 21.823], [0.711, 7.087, 18.292], [9.56, 5.619, 23.838], [0.811, 5.943, 22.024], [2.768, 9.698, 19.571], [0.81, 8.469, 21.836], [2.588, 5.975, 18.154], [0.81, 9.725, 23.419], [6.06, 7.061, 22.316], [6.059, 3.176, 23.777], [7.807, 3.082, 19.697], [7.94, 7.284, 14.149], [2.337, 4.582, 19.677], [4.311, 5.943, 22.019], [2.56, 8.431, 23.79], [7.872, 6.923, 18.154], [0.688, 1.425, 12.588], [2.331, 1.919, 20.122], [2.659, 3.135, 15.744], [2.582, 7.214, 20.117], [7.159, 1.42, 12.685], [9.63, 9.636, 14.536], [9.867, 8.169, 12.95], [6.328, 0.296, 17.32], [0.392, 3.737, 12.024], [8.956, 5.421, 14.534], [0.186, 4.085, 14.242], [1.465, 0.004, 14.318], [3.607, 6.534, 13.391], [9.129, 4.199, 16.371], [5.231, 7.444, 14.677], [1.152, 9.028, 16.032], [9.825, 10.209, 16.666], [4.355, 3.235, 19.441], [5.122, 7.418, 11.754]]}, "structure_after_r2SCAN": {"cell_angstrom": [10.5, 10.5, 29.0], "elements": "Si O O O O O Si Si Si O O Si O O O O Si O Si O O Si Si O O O Si O O Si O O Si Si O Si O Si O O Si Si Si O O O O O Si O O O O O O O O O Si O O O Si O Si O Si O O O Si O Hf Hf Hf O O O O O O O O O O O O Hf Hf Hf O O Hf Hf Hf O Hf Hf O Hf Hf O O O O O Hf O O O Hf Hf O Hf O O O Hf O Hf O O O O O O O O Hf O O O O O O Hf Hf Hf O Hf O O O O O O O O O O O Lu Pm Pm Lu O Lu Pm O O O Lu Pm O", "tags": "11100010111010010101100000010100011110001100100101010010101101101001010122221122211221111112112221212121112211112111221221111222221221212221112211111111111111111111", "positions_angstrom": [[8.329, 6.042, 11.151], [8.967, 5.398, 9.795], [4.797, 1.082, 10.25], [1.648, 9.165, 5.533], [3.771, 7.743, 5.155], [7.476, 1.032, 5.796], [3.955, 1.796, 15.668], [8.667, 5.42, 8.21], [6.636, 8.066, 14.285], [3.919, 1.256, 17.294], [6.23, 3.017, 11.24], [5.131, 8.196, 5.942], [8.956, 2.833, 11.16], [7.151, 5.95, 8.09], [3.136, 3.356, 7.099], [7.783, 7.566, 10.975], [9.757, 3.975, 6.187], [6.846, 4.943, 16.157], [4.71, 3.02, 7.071], [2.167, 5.338, 11.69], [1.832, 4.397, 9.249], [0.182, 9.459, 6.149], [2.316, 7.725, 5.852], [6.136, 0.165, 7.819], [9.752, 8.157, 5.812], [8.655, 4.036, 7.376], [6.038, 0.501, 6.259], [9.205, 10.073, 12.085], [9.465, 2.635, 5.382], [2.877, 5.225, 10.266], [4.958, 1.707, 6.133], [1.26, 6.576, 5.432], [10.224, 6.617, 5.997], [7.656, 1.953, 11.254], [3.981, 3.983, 10.499], [4.93, 2.726, 10.195], [10.32, 6.667, 15.633], [5.891, 5.716, 7.101], [1.317, 1.88, 8.4], [0.708, 3.971, 6.904], [6.036, 0.225, 9.476], [6.347, 4.186, 12.617], [0.189, 0.71, 8.559], [9.818, 6.382, 7.568], [0.043, 0.4, 10.078], [0.458, 9.828, 7.725], [9.933, 0.17, 5.434], [6.641, 9.011, 12.838], [9.016, 1.282, 6.15], [3.233, 6.764, 9.744], [6.062, 6.858, 5.927], [7.034, 5.281, 11.667], [9.345, 1.273, 7.77], [4.539, 5.926, 7.992], [1.131, 9.433, 12.085], [2.402, 7.455, 7.462], [4.911, 4.449, 13.164], [9.585, 5.311, 5.259], [0.171, 0.165, 11.659], [7.364, 1.035, 9.951], [4.741, 8.423, 7.513], [1.51, 7.626, 13.859], [1.319, 7.405, 15.494], [5.104, 2.772, 8.615], [6.287, 8.23, 11.399], [5.697, 9.625, 5.436], [1.774, 3.389, 7.969], [9.567, 5.937, 12.223], [5.662, 4.224, 6.501], [1.093, 4.537, 17.345], [3.788, 7.325, 8.269], [5.985, 9.256, 10.147], [4.45, 4.293, 23.104], [7.95, 9.545, 23.122], [6.2, 1.628, 22.007], [7.95, 0.513, 21.729], [4.476, 7.13, 17.826], [7.523, 2.251, 17.594], [6.201, 8.251, 23.491], [4.451, 3.04, 21.519], [7.953, 8.294, 21.536], [8.326, 1.167, 15.407], [2.539, 6.406, 15.871], [6.198, 5.44, 23.536], [6.196, 0.194, 23.543], [9.57, 4.434, 19.102], [6.32, 1.78, 19.904], [1.068, 8.298, 19.436], [4.527, 8.277, 19.447], [9.824, 5.714, 17.558], [6.536, 4.402, 19.138], [4.45, 0.512, 21.722], [7.87, 8.247, 19.258], [0.796, 3.294, 19.347], [4.449, 9.547, 23.119], [0.949, 0.514, 21.722], [0.95, 4.294, 23.109], [7.355, 3.072, 15.77], [4.452, 8.292, 21.535], [8.073, -0.038, 13.844], [7.948, 4.292, 23.107], [4.386, 4.621, 17.56], [2.7, 0.197, 23.54], [0.732, 1.173, 15.399], [0.558, 9.93, 18.422], [6.041, 9.44, 18.949], [2.701, 6.883, 22.016], [9.696, 3.001, 23.482], [0.883, 2.063, 17.735], [7.492, 3.812, 13.721], [6.084, 5.764, 17.792], [2.217, 0.6, 18.274], [9.703, 8.253, 23.492], [0.894, 3.125, 15.8], [3.56, 0.55, 14.733], [6.916, 9.384, 15.231], [7.95, 5.768, 21.724], [9.699, 1.631, 22.011], [6.225, 7.043, 19.847], [9.701, 6.884, 22.017], [2.702, 5.441, 23.537], [9.702, 1.961, 19.92], [5.56, 2.131, 15.58], [9.697, 7.512, 19.866], [8.39, 9.594, 17.852], [2.701, 3.001, 23.474], [0.945, 3.041, 21.525], [9.701, 0.196, 23.544], [2.7, 1.63, 22.005], [7.949, 3.041, 21.522], [0.909, 6.962, 17.976], [9.7, 5.441, 23.537], [0.951, 5.766, 21.723], [2.933, 9.499, 19.216], [0.95, 8.291, 21.535], [2.768, 5.775, 17.941], [0.95, 9.548, 23.118], [6.2, 6.883, 22.015], [6.198, 2.999, 23.476], [7.945, 2.949, 19.44], [8.008, 7.232, 14.033], [2.513, 4.376, 19.434], [4.451, 5.766, 21.718], [2.7, 8.253, 23.489], [8.019, 6.753, 17.854], [0.777, 1.437, 12.444], [2.512, 1.737, 19.824], [2.884, 3.01, 15.532], [2.73, 7.032, 19.834], [7.28, 1.312, 12.66], [9.78, 9.491, 14.48], [10.099, 8.087, 12.902], [6.52, 0.215, 17.167], [0.43, 3.67, 11.91], [9.01, 5.354, 14.405], [0.312, 4.05, 14.05], [1.715, -0.245, 14.166], [3.712, 6.343, 13.462], [9.302, 4.092, 16.186], [5.318, 7.306, 14.663], [1.38, 8.966, 16.016], [9.986, 10.249, 16.524], [4.502, 3.063, 19.19], [5.072, 7.289, 11.767]]}, "notes_on_the_results": {"known_limit": "Where our DFT code holds a lanthanide's 4f shell in the core, it uses pslibrary's PAW files with an added f projector. That projector was set by agreement with VASP, so a repeat in VASP isn't wholly independent. "}, "run_times": ["melt and quench of 2 cells with the learned potential PET-MAD, 64 runs (164 atoms): 2,799 to 5,466 s each on 4 vCPUs (AMD EPYC, Intel Xeon).", "r²SCAN relaxation in our DFT code, 128 runs (164 atoms): 192 to 1,588 s each on 16 vCPUs (AMD EPYC, Intel Xeon).", "HSE06 single point in our DFT code, 4 runs (164 atoms): 889 to 1,066 s each on 16 vCPUs (Intel Xeon)."]}